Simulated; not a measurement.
{"title": "an adsorbed AlCl₂ taking Cl from the terrace, and leaving as AlCl₃, on RuAl(110) with 4 Cl on the cell's terrace", "sort": "a metal adatom's uptake of a ligand, and its desorption", "process": "chemical etching, by neutral molecules or atoms in a vacuum, with no ions, light or solvent", "equation": "*AlCl₂ + *Cl → AlCl₃(g)", "notation": "A star marks an atom or group that is bound to the metal, and (g) one molecule in the gas. The adatom is written with every ligand that touches it, whether or not that also touches the terrace.", "surface": "RuAl(110), with one Al adatom as *AlCl₂, and 4 further Cl on the terrace in each cell (4.0 per nm²). A learned potential relaxed 240 arrangements, and DFT 3 of the lowest that have just those ligands on the adatom, a further Cl near it and a whole terrace. The lowest that kept those ligands and the terrace in DFT is used, and another form may be lower.", "series": [{"series": "A metal's adatom takes a ligand from the terrace and desorbs (the element that it takes: Cl; the atoms of that element that it already has: 2; its other ligands, which are O atoms: 0; the atoms of that element on the cell's terrace: 4)", "what_changes": "the metal and its face", "here": "Al on RuAl(110)"}, {"series": "A metal's adatom takes a ligand from the terrace and desorbs (the metal and its face: Al on RuAl(110); the atoms of that element that it already has: 2; its other ligands, which are O atoms: 0; the atoms of that element on the cell's terrace: 4)", "what_changes": "the element that it takes", "here": "Cl"}, {"series": "A metal's adatom takes a ligand from the terrace and desorbs (the metal and its face: Al on RuAl(110); the element that it takes: Cl; its other ligands, which are O atoms: 0; the atoms of that element on the cell's terrace: 4)", "what_changes": "the atoms of that element that it already has", "here": 2}, {"series": "A metal's adatom takes a ligand from the terrace and desorbs (the metal and its face: Al on RuAl(110); the element that it takes: Cl; the atoms of that element that it already has: 2; its other ligands, which are O atoms: 0)", "what_changes": "the atoms of that element on the cell's terrace", "here": 4}], "method": {"slab": "The slab was cut from the bulk crystal, with 4 atomic layers. The lowest 2 are held at the bulk's places. For this record DFT relaxed all but the 32 held atoms of the slab's 71 (Al₃₃Ru₃₂Cl₆), in a periodic cell of 11.91 by 10.31 Å at 125° (1.00 nm²) that is 22.5 Å high.", "dft": "Plane-wave PAW DFT, with a cutoff of 510 eV (around which the plane waves fade out), a 3×3 mesh of k-points centred on Γ, Gaussian smearing of 0.2 eV and a dipole correction. Each gas is one molecule in a box, at the same cutoff. Structures were converged on r²SCAN+rVV10's own forces, to 0.03 eV/Å unless a doubt says otherwise, by our optimiser, in which a learned potential only chooses the next point. Each energy is then a single point with a search for lower electronic states, magnetic ones included. The values in rev-vdW-DF2 and RPBE are such single points on r²SCAN+rVV10's structures, and not those methods' own minima or saddles. RPBE has no dispersion term, so can put a state that dispersion binds, as it does a large adsorbed molecule, far too high.", "search": "Paths were searched with the potential PET-MAD (PET-MAD-S 1.6, learned from r²SCAN without spin), with D3(BJ) added. From 8 choices of reacting atoms it relaxed 378 poses with the bonds half made, tried to climb from 13 of them to saddles, and drove the bonds from 40 other starts, and found 31 paths, repeats included. The choices were of these sorts: with Cl pulled along the terrace; with Cl pulled off the terrace. 5 of the lowest paths were then tried in DFT. The record gives the lowest, preferring those without side reactions. Each saddle has a negative curvature in DFT, and was followed down on both sides. A lower path, or another reaction altogether, may exist. Beside those counts, a second search from 52 new starts, with another learned potential, offered DFT two further paths. The path that is given came from it. Lastly, a learned potential tried 231 hops, turns and uptakes, in search of a lower route, with any minima that the terrace's symmetry or an exchange of like atoms relates taken as one. That gave none.", "zero_point_terms": "They are harmonic, from the vibrations of 9 atoms at and around the reacting bonds, with all the others held.", "warnings": "The optimiser's points go through the program's interface for dynamics, which can warn of a trajectory's energy whenever the search jumps to an unrelated structure. A real change of electronic state at a given structure shows against its single point, and is then listed as a doubt."}, "known_errors": ["This sort of step hasn't been checked against measurements. In a related check of 14 measured bonds of H, O, Cl and I atoms to metals, r²SCAN+rVV10 overbound by a mean 12% (28% in the four with a halogen), where RPBE erred by 5%.", "In 25 such steps whose site and path were searched again, from other seeds and harder, the barrier moved by a mean 0.09 eV (16%). It fell by 0.1 to 0.2 eV in four, and rose by 0.1 to 0.5 eV in six. ", "Energies are electronic ones, extrapolated to no smearing, with no zero-point, thermal or entropy terms and no spin–orbit coupling. They hold for this slab and coverage, and the slab's size wasn't varied for this case.", "The adatom stands for one that a step edge, an ion or earlier etching has supplied, and the cost of making it isn't included. Real metals often etch through a thicker reacted layer, or as dimers and trimers, which weren't calculated."], "doubts": ["Some of these results are doubtful; see the notes after them."], "reacting_bonds": {"mechanism_searched": "The adatom binds one more Cl, which may also stay bound to the terrace. The path ends at the adsorbed AlCl₃, if that has a minimum, and the desorption is then given only as an energy.", "bonds_to_form": ["Al65–Cl68"], "bonds_free_to_break_or_stay": ["Ru51–Cl68", "Al59–Cl68", "Ru53–Cl68"]}, "outcome": "One saddle was found on the path. The step's largest rise is from the surface before the step to the products apart. At the path's end the new ligand is on 1 terrace atom.", "values": [{"quantity": "barrier", "definition": "The energy of the saddle less that of the surface before the step.", "eV": {"r²SCAN+rVV10": 0.28, "rev-vdW-DF2": 0.27, "RPBE": 0.24}, "agreement": "The slab's 2 methods with dispersion span 0.01 eV, or 4% of r²SCAN+rVV10's value.", "zero_point_term_to_add_eV": {"r²SCAN+rVV10": -0.01}}, {"quantity": "reverse barrier", "definition": "The energy of the saddle less that of the path's end.", "eV": {"r²SCAN+rVV10": 0.14, "rev-vdW-DF2": 0.1, "RPBE": 0.13}, "agreement": "The slab's 2 methods with dispersion span 0.04 eV, or 29% of r²SCAN+rVV10's value.", "zero_point_term_to_add_eV": {"r²SCAN+rVV10": -0.02}}, {"quantity": "largest rise", "definition": "Each method's own largest rise from one state to a later one, between the reactants and the products, among the states that it calculated. In r²SCAN+rVV10 it's from the surface before the step to the products apart.", "eV": {"r²SCAN+rVV10": 2.51, "rev-vdW-DF2": 2.28, "RPBE": 0.94}, "agreement": "The slab's 2 methods with dispersion span 0.23 eV, or 9% of r²SCAN+rVV10's value.", "zero_point_term_to_add_eV": {"r²SCAN+rVV10": -0.03}}, {"quantity": "reaction energy", "definition": "The energy of the products apart less that of the surface before the step. It's negative where the step releases energy. The surface after is the lowest of 6 relaxed forms.", "eV": {"r²SCAN+rVV10": 2.51, "rev-vdW-DF2": 2.28, "RPBE": 0.94}, "agreement": "The slab's 2 methods with dispersion agree on the sign, and span 0.23 eV, or 9% of r²SCAN+rVV10's value. RPBE, without dispersion, has the same sign as r²SCAN+rVV10.", "zero_point_term_to_add_eV": {"r²SCAN+rVV10": -0.03}}, {"quantity": "reaction energy before anything leaves", "definition": "The energy of the path's end less that of the surface before the step. The path's end may not be the adsorbed product's lowest form.", "eV": {"r²SCAN+rVV10": 0.14, "rev-vdW-DF2": 0.17, "RPBE": 0.11}, "agreement": "The slab's 2 methods with dispersion agree on the sign, and span 0.03 eV, or 21% of r²SCAN+rVV10's value. RPBE, without dispersion, has the same sign as r²SCAN+rVV10.", "zero_point_term_to_add_eV": {"r²SCAN+rVV10": 0.0}}, {"quantity": "desorption energy of what leaves", "definition": "The energy of the products apart less that of the path's end. It includes the surface's relaxation afterwards, and no barrier to it was searched for. The path's end may not be the adsorbed product's lowest form.", "eV": {"r²SCAN+rVV10": 2.37, "rev-vdW-DF2": 2.11, "RPBE": 0.83}, "agreement": "The slab's 2 methods with dispersion agree on the sign, and span 0.26 eV, or 11% of r²SCAN+rVV10's value. RPBE, without dispersion, has the same sign as r²SCAN+rVV10.", "zero_point_term_to_add_eV": {"r²SCAN+rVV10": -0.03}}, {"quantity": "reaction energy to the lowest adsorbed product found", "definition": "The energy of the lowest adsorbed product of a separate search, to which no path was calculated, less that of the surface before the step. In it the adatom is on 3 terrace atoms, and has Cl at 2.13 Å (clear of the terrace), Cl at 2.19 Å (on 1 terrace atom) and Cl at 2.20 Å (on 1 terrace atom).", "eV": {"r²SCAN+rVV10": -0.07, "rev-vdW-DF2": -0.09, "RPBE": -0.14}, "agreement": "The slab's 2 methods with dispersion agree on the sign, and span 0.02 eV. RPBE, without dispersion, has the same sign as r²SCAN+rVV10."}, {"quantity": "desorption energy from the lowest adsorbed product found", "definition": "The energy of the products apart less that of this adsorbed product. No barrier to it was searched for.", "eV": {"r²SCAN+rVV10": 2.59, "rev-vdW-DF2": 2.37, "RPBE": 1.08}, "agreement": "The slab's 2 methods with dispersion agree on the sign, and span 0.22 eV, or 8% of r²SCAN+rVV10's value. RPBE, without dispersion, has the same sign as r²SCAN+rVV10."}], "rate_constants": {"about": "log₁₀ of rates in s⁻¹ over one saddle at one site, by harmonic transition-state theory. Each takes its method's energies, and r²SCAN+rVV10's quantum vibrations of the atoms that the zero-point terms cover, with those under 50 cm⁻¹ raised to that. The spread is that of the methods with dispersion. It isn't the whole error, since tunnelling, other paths, anharmonic motion and the other atoms' entropy are left out. None is given where a barrier is too low for the theory, or from a molecule that the method binds by under 3kT. They haven't been checked against measurements, and aren't rates of growth or etching.", "tables": [{"of": "From the surface before the step over the saddle. The products lie above this saddle, so the whole step can be far slower.", "rates": [{"celsius": 25, "log10_per_second": {"r²SCAN+rVV10": 7.9, "rev-vdW-DF2": 8.2, "RPBE": 8.6}, "spread_in_decades": 0.3}, {"celsius": 250, "log10_per_second": {"r²SCAN+rVV10": 10.0, "rev-vdW-DF2": 10.1, "RPBE": 10.4}, "spread_in_decades": 0.1}, {"celsius": 600, "log10_per_second": {"r²SCAN+rVV10": 11.1, "rev-vdW-DF2": 11.1, "RPBE": 11.3}, "spread_in_decades": 0.0}]}, {"of": "Backwards from the path's end over the saddle.", "rates": [{"celsius": 25, "log10_per_second": {"r²SCAN+rVV10": 10.4, "rev-vdW-DF2": 11.1, "RPBE": 10.6}, "spread_in_decades": 0.7}, {"celsius": 250, "log10_per_second": {"r²SCAN+rVV10": 11.5, "rev-vdW-DF2": 11.8, "RPBE": 11.5}, "spread_in_decades": 0.3}, {"celsius": 600, "log10_per_second": {"r²SCAN+rVV10": 12.0, "rev-vdW-DF2": 12.2, "RPBE": 12.0}, "spread_in_decades": 0.2}]}]}, "notes": ["In the surface after the step the other adsorbed Cl atoms are in the lowest arrangement that was relaxed for this record, so the energies to the gas include their rearranging.", "In rev-vdW-DF2 the atoms' moments differ much from r²SCAN+rVV10's in the surface before the step, the saddle, the path's end and the surface after the step.", "In RPBE the atoms' moments differ much from r²SCAN+rVV10's in the surface before the step, the saddle, the path's end and the surface after the step."], "states": {"about": "All of these are r²SCAN+rVV10's, unless a key names another method. An atom's number is its place in the cell, and a bonded neighbour is any atom within about 1.3 times the sum of the covalent radii, which at a saddle can be a mere contact. Energies count from the surface before the step, with any arriving gas far away. An imaginary wavenumber is from DFT's curvature along a direction that the optimiser's model gave, so its size is a lower limit. Bader's charges are left out where their basins were doubtful, and on a slab with covalent bonds between like atoms, where their signs can mislead. Löwdin's are on another scale, and are too positive by the electrons that their orbitals miss, as their mean shows. Atoms' moments are Hirshfeld's. Where a molecule has no bound empty level, its LUMO is a state of its box. A d band's centre is taken from 10 eV below the Fermi level to 5 eV above. The dipole is the whole cell's, and is positive where its positive end is on top.", "in_order": [{"state": "the surface before the step", "is": "a minimum", "energy_eV": 0.0, "lengths_Å": {"Al65–Cl68": 3.28, "Ru51–Cl68": 2.5, "Al59–Cl68": 2.36, "Ru53–Cl68": 2.47}, "bonded_neighbours_Å": {"Ru51": "Al65 2.46, Al57 2.54, Al58 2.54, Al64 2.57, Al43 2.64, Al41 2.68, Al59 2.69, Cl68 2.50, Ru53 2.83, Ru35 3.06, Ru38 3.07", "Ru53": "Cl68 2.47, Al60 2.53, Al61 2.53, Al43 2.54, Al58 2.55, Al45 2.62, Al59 2.70, Ru51 2.83, Ru37 2.98, Ru40 2.99, Ru55 3.09", "Al59": "Cl68 2.36, Ru56 2.52, Ru54 2.53, Ru38 2.54, Ru40 2.55, Ru51 2.69, Ru53 2.70, Al46 2.82, Al57 2.99, Al61 3.02, Al43 3.08", "Al65": "Cl66 2.10, Cl67 2.24, Ru51 2.46, Ru49 2.56, Al64 2.76, Al57 3.11", "Cl68": "Al59 2.36, Ru53 2.47, Ru51 2.50"}, "bader_charges_e": {"Ru51": -2.13, "Ru53": -1.68, "Al59": 2.01, "Al65": 2.08, "Cl68": -0.65}, "loewdin_charges_e": {"Ru51": 0.16, "Ru53": 0.21, "Al59": 0.1, "Al65": 0.56, "Cl68": -0.09, "mean of all atoms": 0.07}, "moments_muB": {"cell": 1.82, "Ru51": -0.04, "Ru53": -0.21, "Al59": 0.0, "Al65": 0.0, "Cl68": -0.01}, "work_function_eV": 5.35, "d_band_centres_from_the_fermi_level_eV": {"Ru51": -1.46, "Ru53": -1.29}, "cell's_moment_by_method_muB": {"r²SCAN+rVV10": 1.8, "rev-vdW-DF2": 0.0, "RPBE": 0.0}, "dipole_e_Å": -0.28}, {"state": "the path's start", "is": "a minimum", "energy_eV": 0.0, "lengths_Å": {"Al65–Cl68": 3.28, "Ru51–Cl68": 2.5, "Al59–Cl68": 2.36, "Ru53–Cl68": 2.47}}, {"state": "the saddle", "is": "a saddle", "energy_eV": 0.28, "lengths_Å": {"Al65–Cl68": 2.54, "Ru51–Cl68": 2.48, "Al59–Cl68": 2.75, "Ru53–Cl68": 3.01}, "angles_deg": {"Ru51–Cl68–Al65": 58, "Al59–Cl68–Al65": 110, "Ru53–Cl68–Al65": 113}, "imaginary_wavenumber_per_cm": 116, "bonded_neighbours_Å": {"Ru51": "Al65 2.45, Al58 2.52, Al57 2.56, Al64 2.59, Al43 2.60, Al59 2.62, Al41 2.66, Cl68 2.48, Ru53 2.80, Ru35 3.02, Ru38 3.04, Ru49 3.12", "Ru53": "Al61 2.53, Al43 2.54, Al58 2.55, Al60 2.55, Al45 2.60, Al59 2.62, Ru51 2.80, Ru40 2.98, Ru37 3.00, Ru55 3.09", "Al59": "Ru38 2.53, Ru56 2.53, Ru40 2.54, Ru54 2.55, Ru53 2.62, Ru51 2.62, Cl68 2.75, Al46 2.88, Al57 2.97, Al61 3.00, Al43 3.03", "Al65": "Cl66 2.11, Cl67 2.22, Cl68 2.54, Ru51 2.45, Ru49 2.68, Al64 2.78", "Cl68": "Ru51 2.48, Al65 2.54, Al59 2.75"}, "bader_charges_e": {"Ru51": -2.2, "Ru53": -1.83, "Al59": 1.91, "Al65": 2.19, "Cl68": -0.68}, "loewdin_charges_e": {"Ru51": 0.16, "Ru53": 0.19, "Al59": 0.05, "Al65": 0.6, "Cl68": -0.18, "mean of all atoms": 0.07}, "moments_muB": {"cell": 1.08, "Ru51": -0.03, "Ru53": -0.14, "Al59": 0.01, "Al65": 0.0, "Cl68": 0.0}, "work_function_eV": 5.34, "dipole_e_Å": -0.28}, {"state": "the path's end", "is": "a minimum", "energy_eV": 0.14, "lengths_Å": {"Al65–Cl68": 2.22, "Ru51–Cl68": 2.53, "Al59–Cl68": 3.29, "Ru53–Cl68": 3.65}, "bonded_neighbours_Å": {"Ru51": "Al58 2.52, Al57 2.55, Al59 2.59, Al64 2.61, Al65 2.62, Al43 2.63, Al41 2.68, Cl68 2.53, Ru53 2.86, Ru38 3.06, Ru35 3.07, Ru49 3.12", "Ru53": "Al61 2.51, Al43 2.53, Al58 2.54, Al60 2.56, Al45 2.57, Al59 2.60, Ru51 2.86, Ru40 2.94, Ru37 2.96, Ru55 3.05", "Al59": "Ru38 2.51, Ru40 2.52, Ru56 2.55, Ru54 2.56, Ru51 2.59, Ru53 2.60, Al46 2.88, Al43 2.97, Al57 2.98, Al61 3.01", "Al65": "Cl66 2.12, Cl68 2.22, Cl67 2.22, Ru49 2.60, Ru51 2.62, Al64 2.76", "Cl68": "Al65 2.22, Ru51 2.53"}, "loewdin_charges_e": {"Ru51": 0.19, "Ru53": 0.17, "Al59": 0.01, "Al65": 0.61, "Cl68": -0.18, "mean of all atoms": 0.07}, "moments_muB": {"cell": 1.24, "Ru51": -0.04, "Ru53": -0.12, "Al59": 0.01, "Al65": 0.0, "Cl68": 0.0}, "work_function_eV": 5.33, "dipole_e_Å": -0.28}, {"state": "the surface after the step", "is": "a minimum", "bonded_neighbours_Å": {"Ru51": "Al64 2.52, Al58 2.59, Al43 2.59, Al57 2.60, Al41 2.64, Al59 2.67, Cl69 2.53, Ru53 2.92, Ru35 3.00, Ru38 3.01, Ru49 3.03", "Ru53": "Cl69 2.48, Al60 2.52, Al61 2.54, Al58 2.57, Al43 2.58, Al45 2.63, Al59 2.71, Ru51 2.92, Ru37 2.96, Ru40 3.03, Ru55 3.03", "Al59": "Cl69 2.39, Ru54 2.53, Ru56 2.55, Ru40 2.55, Ru38 2.56, Ru51 2.67, Ru53 2.71, Al46 2.90, Al57 2.98, Al61 2.99, Al43 3.04"}, "bader_charges_e": {"Ru51": -1.54, "Ru53": -1.56, "Al59": 1.98}, "loewdin_charges_e": {"Ru51": 0.25, "Ru53": 0.24, "Al59": 0.09, "mean of all atoms": 0.07}, "moments_muB": {"cell": -0.57, "Ru51": -0.48, "Ru53": -0.45, "Al59": 0.01}, "work_function_eV": 4.98, "cell's_moment_by_method_muB": {"r²SCAN+rVV10": 0.6, "rev-vdW-DF2": 0.0, "RPBE": 0.0}, "dipole_e_Å": -0.09}, {"state": "the leaving gas", "is": "a molecule of AlCl₃", "lengths_Å": {"Al65–Cl68": 2.07}, "bonded_neighbours_Å": {"Al65": "Cl68 2.07, Cl67 2.07, Cl66 2.07", "Cl68": "Al65 2.07"}, "bader_charges_e": {"Al65": 2.44, "Cl68": -0.81}, "loewdin_charges_e": {"Al65": 1.07, "Cl68": -0.28, "mean of all atoms": 0.06}, "homo_lumo_gap_eV": {"r²SCAN+rVV10": 6.51}}]}, "structures": {"about": "Positions in Å of the reacting groups and the atoms that hold them, with the vacuum along +z. The minima and saddles are r²SCAN+rVV10's. The slab is periodic in its plane, so two bonded atoms may be printed a cell apart.", "the path's start": "Ru49 2.88 4.14 12.40; Ru51 6.03 4.20 12.42; Ru53 8.85 4.21 12.30; Al57 4.46 6.18 12.25; Al59 7.43 6.50 12.25; Al64 4.51 2.15 12.20; Al65 4.52 3.89 14.34; Cl66 5.22 3.06 16.15; Cl67 2.49 4.69 14.85; Cl68 7.55 5.13 14.18", "the saddle": "Ru49 2.93 4.16 12.44; Ru51 6.05 4.20 12.37; Ru53 8.84 4.23 12.29; Al57 4.47 6.21 12.22; Al59 7.42 6.43 12.24; Al64 4.50 2.14 12.20; Al65 4.72 3.82 14.39; Cl66 4.99 2.45 15.98; Cl67 2.77 4.78 14.89; Cl68 6.98 4.98 14.53", "the path's end": "Ru49 2.91 4.17 12.43; Ru51 6.03 4.23 12.42; Ru53 8.89 4.23 12.25; Al57 4.46 6.22 12.23; Al59 7.43 6.39 12.21; Al64 4.48 2.14 12.20; Al65 4.47 3.72 14.46; Cl66 4.43 2.09 15.81; Cl67 2.59 4.83 14.86; Cl68 6.39 4.76 14.86"}, "notes_on_the_results": {"doubts": ["In r²SCAN+rVV10 this slab is slightly lower with weak magnetic moments, which may be an artefact of the functional.", "The program warned of the electronic state or energy of the surface before the step (unconfirmed state)."]}, "run_times": ["search for an adatom's site with the learned potential PET-MAD and D3(BJ), 2 runs (71 atoms): 542 to 901 s each on 16 vCPUs (AMD EPYC).", "r²SCAN+rVV10 relaxation, with the learned potential PET-MAD choosing the steps, 13 runs (67 to 71 atoms): 68 to 2,869 s each on 16 vCPUs (AMD EPYC, Intel Xeon).", "r²SCAN+rVV10 single point, with a search for lower electronic states, 16 runs (67 to 71 atoms): 524 to 4,475 s each on 16 vCPUs (AMD EPYC, AMD EPYC 9755, Intel Xeon, Intel Xeon 6975P-C).", "r²SCAN+rVV10 relaxations of a molecule in the DFT code, from several shapes and spins (4 atoms): 47 s on 8 vCPUs (AMD EPYC).", "starts for a second search with the learned potential PET-MAD and D3(BJ), 2 runs (71 atoms): 110 to 273 s each on 8 vCPUs (AMD EPYC, Intel Xeon).", "searches for saddles and their ends with a learned potential, and not DFT, 7 runs (71 atoms): 24 to 57 s each on one shared H100.", "single points on a second search's paths with the learned potential PET-MAD and D3(BJ), 2 runs (71 atoms): 36 to 43 s each on 4 vCPUs (AMD EPYC, Intel Xeon).", "search for the step's paths with the learned potential PET-MAD and D3(BJ), 2 runs (71 atoms): 1,022 to 1,221 s each on 16 vCPUs (AMD EPYC).", "r²SCAN+rVV10 search for saddles and their ends in the DFT code, with the learned potential PET-MAD choosing the steps (71 atoms): 5,645 s on 16 vCPUs (AMD EPYC).", "relaxations with the learned potential PET-MAD and D3(BJ) (67 atoms): 516 s on 8 vCPUs (AMD EPYC).", "r²SCAN+rVV10 relaxation of a molecule in the DFT code, with the learned potential PET-MAD choosing the steps, 2 runs (4 atoms): 24 to 25 s each on 8 vCPUs (AMD EPYC, Intel Xeon).", "r²SCAN+rVV10 single point of a molecule in the DFT code, with a search for lower electronic states, 2 runs (4 atoms): 27 to 28 s each on 8 vCPUs (AMD EPYC, Intel Xeon).", "rev-vdW-DF2 single point of a molecule in the DFT code, with a search for lower electronic states (4 atoms): 45 s on 8 vCPUs (Intel Xeon).", "RPBE single point of a molecule in the DFT code, with a search for lower electronic states (4 atoms): 27 s on 8 vCPUs (Intel Xeon).", "rev-vdW-DF2 single point, with a search for lower electronic states, 2 runs (71 atoms): 173 to 466 s each on 16 vCPUs (AMD EPYC, Intel Xeon).", "RPBE single point, with a search for lower electronic states, 2 runs (71 atoms): 161 to 395 s each on 16 vCPUs (AMD EPYC, Intel Xeon).", "rev-vdW-DF2 single points on 3 structures in the DFT code, with a search for lower electronic states (71 atoms): 894 s on 16 vCPUs (Intel Xeon).", "RPBE single points on 3 structures in the DFT code, with a search for lower electronic states (71 atoms): 514 s on 16 vCPUs (Intel Xeon).", "r²SCAN+rVV10 force constants by finite differences in the DFT code, 4 runs (67 to 71 atoms): 1,241 to 4,526 s each on 16 vCPUs (AMD EPYC, Intel Xeon).", "r²SCAN+rVV10 force constants by finite differences in the DFT code (4 atoms): 187 s on 8 vCPUs (Intel Xeon).", "relaxations with a learned potential, and not DFT (71 atoms): 1 s on one shared H100."]}